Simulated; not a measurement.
{"formula": "La2MnZn3Ge4", "space_group": "P-4m2", "property": "relaxed structure and formation energy", "method": {"name": "r²SCAN", "program": "dft", "known_error": "On magnetic metals in our tests, it missed measured formation enthalpies by 0.08 eV per atom and volumes by 2% on average. Its competing phases and elements may have used any of our builds. Put on one zero, their energies agreed within 0.13 meV per atom in nine of ten, but about one magnetic run in fifty ended in another state."}, "notes": ["A learned potential took the relaxation's first steps, and DFT finished it. No distortion of lower symmetry was looked for, except any that an order of spins or orbitals brings, so the crystal may be unstable against one.", "The hull is built from a list of measured and predicted phases of these elements, in the same method. Most of those were relaxed by a learned potential and then loosely by DFT, which in a few left the potential's cell as it was.", "In our tests the cohesive energies of 22 transition metals missed by 0.4 eV per atom on average, and a compound carries its elements' errors in proportion.", "The states at the Fermi level are averaged over about 0.1 eV.", "A label such as Zn1 counts that element's sites, in the structure's order.", "Our list of phases has no other structure of this formula, so none was compared.", "r²SCAN can give a metal moments that are too large, or that the real one lacks, and can choose the wrong order."], "caution": "Some of these results are doubtful; see the notes after them.", "values": {"formation_energy_eV_per_atom": -0.528, "energy_above_hull_meV_per_atom": 38, "cohesive_energy_eV_per_atom": 3.63, "band_gap_eV": 0.0, "states_at_fermi_level_per_eV_per_atom": 0.38, "unenhanced_sommerfeld_coefficient_mJ_per_K2_per_mol_of_atoms": 0.9, "density_g_per_cm3": 6.85, "volume_Å3_per_atom": 19.86, "magnetic_order": "antiferromagnetic", "kind_of_order_is_decided_in_this_method": true, "net_moment_μB_per_formula_unit": 0.0, "dimensions_of_bonding": 3, "is_polar": false, "nearest_neighbours_Å": {"Zn–Ge": 2.47, "Mn–Ge": 2.59, "La–Ge": 3.3}, "neighbours": {"La": "8 Ge (4 at 3.30 and 4 at 3.37 Å), 6 Zn (4 at 3.33 and 2 at 3.46 Å) and 2 Mn at 3.46 Å [1 more Ge at 4.04 Å]", "Mn": "4 Ge at 2.59 Å, 4 Zn at 3.11 Å and 4 La at 3.46 Å", "Zn1": "4 Ge at 2.59 Å, 4 Mn at 3.11 Å and 4 La at 3.46 Å", "Zn2": "5 Ge (1 at 2.47 and 4 at 2.55 Å) and 4 La at 3.33 Å", "Ge1 and Ge2": "4 Zn at 2.55 Å, 4 Ge at 3.11 Å and 4 La at 3.30 Å", "Ge3": "3 Zn (1 at 2.47 and 2 at 2.59 Å), 2 Mn at 2.59 Å and 4 La at 3.37 Å [1 more La at 4.04 Å]"}, "lowest_mixture_of_other_formulas": [{"formula": "La2Zn6Ge3", "space_group": "P-62m", "share_of_atoms": 0.3, "formation_energy_eV_per_atom": -0.513, "structure_is_from": "the Materials Project"}, {"formula": "La2Zn3Ge6", "space_group": "Cmcm", "share_of_atoms": 0.3, "formation_energy_eV_per_atom": -0.484, "structure_is_from": "the Materials Project"}, {"formula": "LaMn2Ge2", "space_group": "I4/mmm", "share_of_atoms": 0.25, "formation_energy_eV_per_atom": -0.653, "structure_is_from": "the Materials Project"}, {"formula": "La3Zn4Ge4", "space_group": "Immm", "share_of_atoms": 0.15, "formation_energy_eV_per_atom": -0.694, "structure_is_from": "OQMD"}], "energy_above_that_mixture_meV_per_atom": 38}, "structure": {"cell": {"a": 4.399, "c": 10.26}, "sites": [["La", "2g", 0, 0.5, 0.2601], ["Mn", "1a", 0, 0, 0], ["Zn", "1b", 0.5, 0.5, 0], ["Zn", "2g", 0, 0.5, 0.6253], ["Ge", "1c", 0.5, 0.5, 0.5], ["Ge", "1d", 0, 0, 0.5], ["Ge", "2g", 0, 0.5, 0.8662]], "relaxed_in": "r²SCAN", "before_relaxation": {"source": "a calculated one from the Alexandria database", "space_group": "P-4m2", "cell": {"a": 4.314, "c": 10.662}, "sites": [["La", "2g", 0, 0.5, 0.2517], ["Mn", "1a", 0, 0, 0], ["Zn", "1b", 0.5, 0.5, 0], ["Zn", "2g", 0, 0.5, 0.6334], ["Ge", "1c", 0.5, 0.5, 0.5], ["Ge", "1d", 0, 0, 0.5], ["Ge", "2g", 0, 0.5, 0.8677]]}}, "notes_on_the_results": {"notes": ["The formation energy is relative to double hcp La, antiferromagnetic δ-Mn (lower in r²SCAN than its usual form), hcp Zn and diamond Ge.", "Against the structure on which the magnetic orders were first compared, the lowest one's relaxation strains the crystal by up to 1.9%."]}, "run_times": {"relaxation_and_ground_state": ["The learned potential PET-OMat, first guess at the structure, which DFT may not use (10 atoms): 9 s on 4 vCPUs (AMD EPYC).", "r²SCAN single point, 4 runs (10 atoms, spin-polarised): from 14 s (64 k-points) to 47 s (432 k-points) on 4 vCPUs (AMD EPYC), summing to 1.9 min.", "r²SCAN single point, 9 runs (spin-polarised): from 14 s (20 atoms, 128 k-points, light settings) to 93 s (40 atoms, 128 k-points) on 16 vCPUs (AMD EPYC), summing to 4.4 min.", "r²SCAN relaxation, 5 runs (spin-polarised): from 22 s (10 atoms, 196 k-points, 5 steps) to 3.2 min (40 atoms, 128 k-points, 5 steps) on 16 vCPUs (AMD EPYC), summing to 5.6 min.", "r²SCAN single point with band energies (20 atoms, 256 k-points, bands at 60 k-points, spin-polarised): 58 s on 16 vCPUs (AMD EPYC).", "Together these used 3.1 vCPU-hours."]}}